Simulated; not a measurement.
{"formula": "Zr3NiIrCuAl3", "space_group": "P-6", "property": "electric field gradients and quadrupole couplings", "method": {"name": "r²SCAN", "program": "our DFT code", "known_error": "These runs use's own PAW data, which differ from the ground state's."}, "notes": ["The gradients are for atoms at rest. Vzz is the tensor's principal value of largest size. A coupling is the size of eQVzz/h, for the isotope's tabulated quadrupole moment Q (Stone, IAEA, INDC(NDS)-0833, 2021).", "Spin–orbit coupling is left out, which can move the gradients at and beside Ir. In our tests it moved some heavy elements' by next to nothing, and Bi's in Bi₂Se₃ by over half."], "caution": "Some of these results are doubtful; see the notes after them.", "values": {"sites": {"Zr": {"Vzz_1e21_V_per_m2": 4.4, "asymmetry": 0.1, "isotope": "91Zr", "quadrupole_coupling_size_MHz": 18.7, "highest_NQR_line_MHz": 5.61}, "Ni": {"Vzz_1e21_V_per_m2": 2.83, "asymmetry": 0.0, "isotope": "61Ni", "quadrupole_coupling_size_MHz": 11.1, "highest_NQR_line_MHz": 5.54}, "Ir": {"Vzz_1e21_V_per_m2": 48.7, "asymmetry": 0.0, "Vzz_axis": "along c", "isotope": "191Ir", "quadrupole_coupling_size_MHz": 960, "highest_NQR_line_MHz": 480}, "Cu": {"Vzz_1e21_V_per_m2": 1.42, "asymmetry": 0.0, "isotope": "63Cu", "quadrupole_coupling_size_MHz": 7.57, "highest_NQR_line_MHz": 3.79}, "Al": {"Vzz_1e21_V_per_m2": -0.82, "asymmetry": 0.82, "isotope": "27Al", "quadrupole_coupling_size_MHz": 2.92, "highest_NQR_line_MHz": 0.795}}}, "structure": {"cell": {"a": 6.979, "c": 3.541}, "sites": [["Zr", "3j", 0.0032, 0.4053, 0], ["Ni", "1a", 0, 0, 0], ["Ir", "1d", "1/3", "2/3", 0.5], ["Cu", "1f", "2/3", "1/3", 0.5], ["Al", "3k", 0.246, 0.2427, 0.5]], "relaxed_in": "r²SCAN", "starting_structure": "a calculated one from the Open Quantum Materials Database"}, "ground_state": {"method": "r²SCAN", "program": "our DFT code", "energy_above_hull_meV_per_atom": 3, "magnetic_order": "none"}, "notes_on_the_results": {"notes": ["By Löwdin's projections in our DFT code, Ir's d orbitals hold 7.99 electrons, and dxy + dx²−y² − (dxz + dyz)/2 − dz² is −0.01, with z along the axis of Vzz. These counts move charge from anions to cations, so they compare only between sites with like neighbours, and to about 0.03 electron. A positive imbalance makes Vzz more positive, but uneven p orbitals, which aren't counted, often outweigh it.", "The gradient at Ir is less sure than the known error says.", "The gradient at Ni is less sure than the known error says. In our repeats of gradients over 0.3 × 10²¹ V/m² that passed our other checks, our DFT code's and VASP's sizes differed by over a quarter at 17 of 48 sites of Ni, against 4% of the sites of most other elements.", "At Zr, Ni, Cu and Al, a coarser mesh of k-points may change the gradient by up to a quarter, or by 0.04 × 10²¹ V/m² where it is small.", "Where the asymmetry is near 1, Vzz's sign and axis say little."]}, "run_times": {"this_property": ["Our DFT code, r²SCAN single point with electric field gradients (9 atoms, 3,312 k-points): 91 s on 4 vCPUs (Intel Xeon).", "Our DFT code, r²SCAN single point with electric field gradients on a coarser k-mesh as a check (9 atoms, 1,458 k-points): 66 s on 4 vCPUs (Intel Xeon).", "Our DFT code, r²SCAN single point (9 atoms, 686 k-points): 29 s on 4 vCPUs (AMD EPYC).", "Together these used 12 vCPU-minutes."]}}